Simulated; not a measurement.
{"formula": "PbS", "space_group": "Fm-3m", "property": "the gap in a hybrid whose exact exchange follows the crystal's screening at every distance", "method": {"name": "a range-separated dielectric-dependent hybrid, starting from the crystal as relaxed in r²SCAN+rVV10", "program": "dft", "run_in": "DD-RSH-CAM", "by_quantity": ["band gap: DD-RSH-CAM; without spin–orbit coupling, which may invert its bands"], "in_general": "DD-RSH-CAM (Chen et al., 2018, Phys. Rev. Materials 2, 073803) has full exact exchange at short range, and at long range a share 1/ε∞, by r²SCAN. Elements beyond Ni bring spin–orbit coupling, except beside some lanthanides. Zero-point motion is omitted. On 37 semiconductors without O or Cu, at measured cells, its mean error was 0.16 eV, and plain HSE06's 0.22. Many oxides' gaps are 0.5 to 1 eV too wide. The DFT code gives the permittivity, the screening and the levels. Our own scripts fit the range, and find the band edges, taking levels between the k-mesh's points from a like hybrid of shorter range."}, "notes": ["The share at long range is the inverse of the electronic permittivity, which by perturbation theory in r²SCAN is 14.4."], "caution": "Some of these results are doubtful; see the notes after them.", "values": {"band_gap_by_DD-RSH-CAM_in_eV": null, "excess_of_the_least_direct_gap_over_the_band_gap_by_DD-RSH-CAM_in_eV": null, "electronic_permittivity_by_r²SCAN": 14.36, "inverse_range_of_the_screening_in_Å⁻¹": 1.22}, "structure": {"cell": {"a": 5.941}, "sites": [["Pb", "4a", 0, 0, 0], ["S", "4b", 0.5, 0.5, 0.5]], "relaxed_in": "r²SCAN+rVV10", "starting_structure": "a measured one from the Crystallography Open Database"}, "notes_on_the_results": {"notes": ["The DFT code calculated the crystal as relaxed in r²SCAN+rVV10, with no atom moved, and made its orbitals self-consistent in the dielectric-dependent hybrid DD-RSH-CAM. Here its share of exact exchange falls from 100% at short range to 7.0% at long range, and the rest is PBE's. The share is half way down when two electrons are 0.39 Å apart.", "The inverse range, μ = 1.22 Å⁻¹, is fitted to the screening, as calculated at 228 wavevectors in the random-phase approximation on r²SCAN's bands.", "Band gap in DD-RSH-CAM, without spin–orbit coupling: 0.57 eV, direct, at L.", "The gap with the coupling isn't given. The coupling leaves r²SCAN with a gap of only 0.13 eV, so this calculation can't rule out that it inverts the bands, which this hybrid would misjudge."]}, "run_times": {"this_calculation": ["r²SCAN DFPT permittivity and Born charges with their ground state (2 atoms, 9×9×9 k-mesh, 12×12×12 non-uniform k-mesh for the field's response in a reduced basis): 71 s on 4 vCPUs (Intel Xeon).", "RPA@r²SCAN dielectric matrix at one q-point with its ground state (2 atoms, 2×2×2 k-mesh, 471 empty bands, 150 eV screening cutoff): 6 s on 4 vCPUs (Intel Xeon).", "DD-RSH-CAM single point (2 atoms, 7×7×7 k-mesh): 9 s on 16 vCPUs (Intel Xeon).", "DD-RSH-CAM's screened stand-in single point with band energies (2 atoms, 7×7×7 k-mesh, bands at 1 k-point): 11 s on 16 vCPUs (Intel Xeon).", "r²SCAN+SOC single point with band energies (2 atoms, 6×6×6 k-mesh, with a search for the band edges over many further k-points): 14 s on 4 vCPUs (Intel Xeon).", "Together these used 11 vCPU-minutes."]}}